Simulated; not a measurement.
{"title": "GaCl₃(g) → GaCl₂* + Cl*, at two bonded surface atoms (bare Ga and bare As) on GaAs(110)", "sort": "dissociative adsorption", "process": "epitaxy on GaAs from the vapour, or its doping, pretreatment or contamination", "equation": "GaCl₃(g) → GaCl₂* + Cl*", "surface": "GaAs(110): unreconstructed, and the face of cleavage rather than the usual one of growth. It is clean. The site is two bonded surface atoms (Ga and As), which are bare. In the equation, * marks a group on the surface.", "molecules": ["gallium trichloride"], "series": [{"series": "dissociative adsorption, as the reaction changes (crystal: GaAs; face: (110); cover of the other sites: none; at two bonded surface atoms (bare Ga and bare As))", "what_changes": "the reaction", "here": "GaCl₃(g) → GaCl₂* + Cl*"}, {"series": "dissociative adsorption, as the face changes (reaction: GaCl₃(g) → GaCl₂* + Cl*; crystal: GaAs; cover of the other sites: none)", "what_changes": "the face", "here": "(110), at two bonded surface atoms (bare Ga and bare As)"}, {"series": "dissociative adsorption, as the crystal changes (reaction: GaCl₃(g) → GaCl₂* + Cl*; face: (110); cover of the other sites: none; site: two bonded surface atoms)", "what_changes": "the crystal", "here": "GaAs, at two bonded surface atoms (bare Ga and bare As)"}, {"series": "dissociative adsorption, as the site changes (reaction: GaCl₃(g) → GaCl₂* + Cl*; crystal: GaAs; face: (110); cover of the other sites: none)", "what_changes": "the site", "here": "at two bonded surface atoms (bare Ga and bare As)"}], "method": {"slab": "The slab has 5 atomic layers, and was built at the bulk's r²SCAN+rVV10 lattice constants. Its lowest layer is held, as is the underside's ending of H. The top's reconstruction and cover were chosen, and weren't tested against others. For this record DFT relaxed all but the 24 held atoms of the slab's 72 (Ga₃₀As₃₀H₁₂), in a periodic cell of 11.98 by 11.30 Å at 90° (1.35 nm²) that is 25 Å high.", "dft": "Plane-wave PAW DFT in our DFT code, with a cutoff of 510 eV (around which the plane waves fade out), a 2×2 mesh of k-points shifted from Γ by 0.5 and 0.5 of a step, Gaussian smearing of 0.02 eV and a dipole correction. Each gas is one molecule in a box, at the same cutoff. Structures were converged on r²SCAN+rVV10's own forces, to 0.03 eV/Å unless a doubt says otherwise, by our optimiser, in which a learned potential only chooses the next point. Each energy is then a single point with a search for lower electronic states, magnetic ones included. The values in HSE06-D3(BJ), rev-vdW-DF2, RPBE and ωB97M-V are such single points on r²SCAN+rVV10's structures, and not those methods' own minima or saddles. RPBE has no dispersion term, so can put a state that dispersion binds, as it does a large adsorbed molecule, far too high.", "search": "Paths were searched with the potential PET-MAD (PET-MAD-S 1.6, learned from r²SCAN without spin), with D3(BJ) added. From 2 choices of reacting atoms it relaxed 97 poses with the bonds half made, tried to climb from 16 of them to saddles, and drove the bonds from 26 other starts, and found 25 paths, repeats included. The choices were of these sorts: GaCl₂ goes to the Ga atom and Cl to the As atom; GaCl₂ goes to the As atom and Cl to the Ga atom. One of the lowest paths was then tried in DFT. Each saddle has a negative curvature in DFT, and was followed down on both sides. A lower path, or another reaction altogether, may exist. Any barrier between the gas and the path's start wasn't searched for in DFT.", "zero_point_terms": "They are harmonic, from the vibrations of 10 atoms at and around the reacting bonds, with all the others held. Each is for r²SCAN+rVV10's own states, and needn't suit a method whose value is between others.", "warnings": "The optimiser's points go through the program's interface for dynamics, which can warn of a trajectory's energy whenever the search jumps to an unrelated structure. A real change of electronic state at a given structure shows against its single point, and is then listed as a doubt."}, "known_errors": ["This sort of step missed our check against measurements. Against 3 measured activation energies of hydrides' and HCl's sticking on Si(001) and Ge(001), with zero-point terms added and the lowest of our mechanisms for each, r²SCAN+rVV10 was off by 0.33 eV on average (98% of their mean size), and too low in each. On the same structures the error was 0.26 eV (77%) in HSE06-D3(BJ), 0.21 eV (62%) in rev-vdW-DF2, 0.19 eV (57%) in RPBE. An apparent activation energy of sticking is only a rough measure of the saddle's energy from the gas.", "In 94 random steps of this kind, a second search with two to four times the tries found a path more than 0.1 eV lower, or one with no barrier, in 6, where barriers averaged 1.0 eV. Six slower ones hadn't ended, and neither search can find a mechanism that wasn't among its routes.", "On our structures, mostly of non-metals, VASP's single points repeated 133 of r²SCAN+rVV10's barriers to 0.008 eV on average (1% of their mean size), and 159 reaction energies to 0.012 eV (1%). A finer k-mesh moved such values by under 0.01 eV on average (under 1%), and by 0.17 eV at most.", "Energies are electronic ones, extrapolated to no smearing, with no zero-point, thermal or entropy terms and no spin–orbit coupling. They hold for this slab and coverage, and the slab's size wasn't varied for this case."], "reacting_bonds": {"site_and_mechanism": "GaCl₂ goes to the As atom and Cl to the Ga atom", "bonds_to_form": ["Ga73–As2", "Cl74–Ga5"], "bonds_to_break": ["Ga73–Cl74"]}, "outcome": "One saddle was found on the path.", "values": [{"quantity": "barrier", "definition": "The energy of the saddle less that of the path's start.", "eV": {"r²SCAN+rVV10": 0.82, "HSE06-D3(BJ)": 0.79, "rev-vdW-DF2": 0.73, "RPBE": 0.6, "ωB97M-V": 0.78}, "agreement": "The slab's 4 methods with dispersion span 0.09 eV, or 11% of r²SCAN+rVV10's value.", "zero_point_term_to_add_eV": {"r²SCAN+rVV10": -0.01}}, {"quantity": "saddle's energy from the gas", "definition": "The energy of the saddle less that of the reactants apart. It's negative where the saddle lies below the gas's level.", "eV": {"r²SCAN+rVV10": -1.45, "HSE06-D3(BJ)": -1.7, "rev-vdW-DF2": -1.27, "RPBE": -0.37, "ωB97M-V": -1.49}, "agreement": "The slab's 4 methods with dispersion agree on the sign, and span 0.43 eV, or 30% of r²SCAN+rVV10's value. RPBE, without dispersion, has the same sign as r²SCAN+rVV10.", "zero_point_term_to_add_eV": {"r²SCAN+rVV10": 0.01}}, {"quantity": "reverse barrier", "definition": "The energy of the saddle less that of the path's end.", "eV": {"r²SCAN+rVV10": 0.3, "HSE06-D3(BJ)": 0.33, "rev-vdW-DF2": 0.29, "RPBE": 0.03, "ωB97M-V": 0.33}, "agreement": "The slab's 4 methods with dispersion span 0.04 eV, or 13% of r²SCAN+rVV10's value.", "zero_point_term_to_add_eV": {"r²SCAN+rVV10": 0.0}}, {"quantity": "adsorption energy", "definition": "The energy of the path's start less that of the reactants apart. It's negative where the gas binds, before it reacts. Only places near the reacting sites were searched.", "eV": {"r²SCAN+rVV10": -2.27, "HSE06-D3(BJ)": -2.49, "rev-vdW-DF2": -2.0, "RPBE": -0.97, "ωB97M-V": -2.27}, "agreement": "The slab's 4 methods with dispersion agree on the sign, and span 0.49 eV, or 22% of r²SCAN+rVV10's value. RPBE, without dispersion, has the same sign as r²SCAN+rVV10.", "zero_point_term_to_add_eV": {"r²SCAN+rVV10": 0.02}}, {"quantity": "reaction energy", "definition": "The energy of the path's end less that of the reactants apart. It's negative where the step releases energy. The product is the minimum in which this path ends, and may not be the lowest.", "eV": {"r²SCAN+rVV10": -1.75, "HSE06-D3(BJ)": -2.03, "rev-vdW-DF2": -1.56, "RPBE": -0.4, "ωB97M-V": -1.82}, "agreement": "The slab's 4 methods with dispersion agree on the sign, and span 0.47 eV, or 27% of r²SCAN+rVV10's value. RPBE, without dispersion, has the same sign as r²SCAN+rVV10.", "zero_point_term_to_add_eV": {"r²SCAN+rVV10": 0.02}}], "rate_constants": {"about": "log₁₀ of rates in s⁻¹ over one saddle at one site, by harmonic transition-state theory. Each takes its method's energies, and r²SCAN+rVV10's quantum vibrations of the atoms that the zero-point terms cover, with those under 50 cm⁻¹ raised to that. The spread is that of the methods with dispersion. It isn't the whole error, since tunnelling, other paths, anharmonic motion and the other atoms' entropy are left out. None is given where a barrier is too low for the theory, or from a molecule that the method binds by under 3kT. They haven't been checked against measurements, and aren't rates of growth or etching.", "tables": [{"of": "From the path's start over the saddle. The molecule can desorb instead, so this doesn't rank gases by how readily they react.", "rates": [{"celsius": 400, "log10_per_second": {"r²SCAN+rVV10": 6.8, "HSE06-D3(BJ)": 7.0, "rev-vdW-DF2": 7.4, "RPBE": 8.4, "ωB97M-V": 7.1}, "spread_in_decades": 0.6}, {"celsius": 550, "log10_per_second": {"r²SCAN+rVV10": 7.9, "HSE06-D3(BJ)": 8.1, "rev-vdW-DF2": 8.4, "RPBE": 9.2, "ωB97M-V": 8.2}, "spread_in_decades": 0.5}, {"celsius": 700, "log10_per_second": {"r²SCAN+rVV10": 8.7, "HSE06-D3(BJ)": 8.8, "rev-vdW-DF2": 9.1, "RPBE": 9.8, "ωB97M-V": 8.9}, "spread_in_decades": 0.4}]}, {"of": "Backwards from the path's end over the saddle.", "rates": [{"celsius": 400, "log10_per_second": {"r²SCAN+rVV10": 10.1, "HSE06-D3(BJ)": 9.9, "rev-vdW-DF2": 10.2, "RPBE": 12.1, "ωB97M-V": 9.9}, "spread_in_decades": 0.3}, {"celsius": 550, "log10_per_second": {"r²SCAN+rVV10": 10.5, "HSE06-D3(BJ)": 10.3, "rev-vdW-DF2": 10.6, "RPBE": 12.1, "ωB97M-V": 10.3}, "spread_in_decades": 0.3}, {"celsius": 700, "log10_per_second": {"r²SCAN+rVV10": 10.8, "HSE06-D3(BJ)": 10.6, "rev-vdW-DF2": 10.8, "RPBE": 12.2, "ωB97M-V": 10.6}, "spread_in_decades": 0.2}]}]}, "states": {"about": "All of these are r²SCAN+rVV10's, unless a key names another method. An atom's number is its place in the cell, and a bonded neighbour is any atom within about 1.3 times the sum of the covalent radii, which at a saddle can be a mere contact. Energies count from the surface before the step, with any arriving gas far away. An imaginary wavenumber is from DFT's curvature along a direction that the optimiser's model gave, so its size is a lower limit. A slab's gap and edges are those of the whole thin slab at its k-points, surface states and underside included, so they aren't the material's own. Those points omit Γ, so they can overstate even the slab's gap, and serve only to compare states. Where a molecule has no bound empty level, its LUMO is a state of its box. The dipole is the whole cell's, and is positive where its positive end is on top.", "in_order": [{"state": "the surface before the step", "is": "a minimum", "bonded_neighbours_Å": {"As2": "Ga5 2.42, Ga4 2.42, Ga14 2.47", "Ga5": "As17 2.41, As2 2.42, As3 2.42"}, "bader_charges_e": {"As2": -0.63, "Ga5": 0.68}, "gap_eV": {"r²SCAN+rVV10": 1.73, "HSE06-D3(BJ)": 2.11}, "band_edges_from_the_vacuum_eV": {"r²SCAN+rVV10": {"highest_filled": -5.48, "lowest_empty": -3.75}, "HSE06-D3(BJ)": {"highest_filled": -5.66, "lowest_empty": -3.54}}, "dipole_e_Å": -0.12}, {"state": "the arriving gas", "is": "a molecule of GaCl₃", "lengths_Å": {"Ga73–Cl74": 2.1}, "bonded_neighbours_Å": {"Ga73": "Cl74 2.10, Cl75 2.10, Cl76 2.10", "Cl74": "Ga73 2.10"}, "bader_charges_e": {"Ga73": 1.61, "Cl74": -0.54}, "homo_lumo_gap_eV": {"r²SCAN+rVV10": 5.66, "HSE06-D3(BJ)": 6.6}}, {"state": "the path's start", "is": "a minimum", "energy_eV": -2.27, "lengths_Å": {"Ga73–As2": 2.42, "Cl74–Ga5": 4.96, "Ga73–Cl74": 2.14}, "bonded_neighbours_Å": {"As2": "Ga73 2.42, Ga5 2.46, Ga4 2.46, Ga14 2.49", "Ga5": "As3 2.38, As17 2.39, As2 2.46", "Ga73": "Cl74 2.14, Cl76 2.27, Cl75 2.27, As2 2.42", "Cl74": "Ga73 2.14"}, "bader_charges_e": {"As2": -0.77, "Ga5": 0.7, "Ga73": 1.4, "Cl74": -0.58, "sum over the atoms from the gas": -0.39}, "gap_eV": {"r²SCAN+rVV10": 1.78, "HSE06-D3(BJ)": 2.19}, "dipole_e_Å": -0.5, "other_bonds_since_the_reactants": "Ga10–Cl75 and Ga11–Cl76 formed"}, {"state": "the saddle", "is": "a saddle", "energy_eV": -1.45, "lengths_Å": {"Ga73–As2": 2.35, "Cl74–Ga5": 2.24, "Ga73–Cl74": 3.15}, "angles_deg": {"Cl74–Ga73–As2": 74, "Ga73–Cl74–Ga5": 79}, "imaginary_wavenumber_per_cm": 64, "bonded_neighbours_Å": {"As2": "Ga73 2.35, Ga14 2.44, Ga4 2.45, Ga5 2.51", "Ga5": "Cl74 2.24, As3 2.42, As17 2.44, As2 2.51", "Ga73": "Cl75 2.11, Cl76 2.22, As2 2.35", "Cl74": "Ga5 2.24"}, "bader_charges_e": {"As2": -0.72, "Ga5": 0.94, "Ga73": 1.27, "Cl74": -0.63, "sum over the atoms from the gas": -0.51}, "gap_eV": {"r²SCAN+rVV10": 1.8, "HSE06-D3(BJ)": 2.2}, "dipole_e_Å": -0.48, "other_bonds_since_the_reactants": "Ga11–Cl76 formed"}, {"state": "the path's end", "is": "a minimum", "energy_eV": -1.75, "lengths_Å": {"Ga73–As2": 2.34, "Cl74–Ga5": 2.18, "Ga73–Cl74": 4.8}, "bonded_neighbours_Å": {"As2": "Ga73 2.34, Ga4 2.46, Ga14 2.52, Ga5 2.58", "Ga5": "Cl74 2.18, As3 2.41, As17 2.44, As2 2.58", "Ga73": "Cl75 2.18, Cl76 2.18, As2 2.34", "Cl74": "Ga5 2.18"}, "bader_charges_e": {"As2": -0.67, "Ga5": 0.98, "Ga73": 1.18, "Cl74": -0.63, "sum over the atoms from the gas": -0.6}, "gap_eV": {"r²SCAN+rVV10": 1.83, "HSE06-D3(BJ)": 2.24}, "dipole_e_Å": -0.24, "other_bonds_since_the_reactants": "Ga10–Cl75 and Ga11–Cl76 formed"}]}, "structures": {"about": "Positions in Å of the reacting groups and the atoms that hold them, with the vacuum along +z. The slab is periodic in its plane, so two bonded atoms may be printed a cell apart. The minima and saddles are r²SCAN+rVV10's.", "the path's start": "As2 3.99 1.33 15.17; As3 8.03 1.13 15.52; Ga4 1.82 2.42 14.82; Ga5 6.17 2.42 14.82; Ga10 2.05 -3.17 15.06; Ga11 5.94 -3.17 15.06; Ga14 3.99 -0.15 13.16; As17 6.00 4.20 13.23; Ga73 4.00 -0.23 17.02; Cl74 4.00 0.71 18.94; Cl75 2.19 -1.60 17.00; Cl76 5.80 -1.61 16.99", "the saddle": "As2 4.01 1.39 14.96; As3 8.04 1.10 15.48; Ga4 1.81 2.44 14.80; Ga5 6.19 2.63 15.19; Ga10 1.99 -3.34 14.84; Ga11 5.95 -3.16 15.00; Ga14 4.00 -0.21 13.12; As17 6.02 4.19 13.32; Ga73 4.32 0.33 17.03; Cl74 5.69 3.15 17.31; Cl75 3.21 0.43 18.83; Cl76 5.74 -1.38 17.10", "the path's end": "As2 4.02 1.45 15.10; As3 8.03 1.10 15.52; Ga4 1.77 2.40 14.80; Ga5 6.26 2.72 15.25; Ga10 2.01 -3.24 14.94; Ga11 5.97 -3.24 14.97; Ga14 4.00 -0.13 13.13; As17 6.00 4.14 13.28; Ga73 3.93 -0.44 16.47; Cl74 5.96 3.87 17.08; Cl75 2.17 -1.55 17.12; Cl76 5.71 -1.52 17.12"}, "run_times": ["relaxations with the learned potential PET-MAD and D3(BJ) (72 atoms): 32 s on 8 vCPUs (AMD EPYC).", "search for the step's paths with the learned potential PET-MAD and D3(BJ) (76 atoms): 2,113 s on 16 vCPUs (AMD EPYC).", "r²SCAN+rVV10 relaxation in our DFT code, with the learned potential PET-MAD choosing the steps, 2 runs (72 to 76 atoms): 54 to 123 s each on 16 vCPUs (AMD EPYC, Intel Xeon).", "r²SCAN+rVV10 single point in our DFT code, with a search for lower electronic states, 5 runs (72 to 76 atoms): 107 to 397 s each on 16 vCPUs (AMD EPYC, Intel Xeon).", "r²SCAN+rVV10 relaxation of a molecule in our DFT code, with the learned potential PET-MAD choosing the steps (4 atoms): 15 s on 8 vCPUs (AMD EPYC).", "r²SCAN+rVV10 single point of a molecule in our DFT code, with a search for lower electronic states (4 atoms): 17 s on 8 vCPUs (AMD EPYC).", "r²SCAN+rVV10 search for saddles and their ends in our DFT code, with the learned potential PET-MAD choosing the steps (76 atoms): 740 s on 16 vCPUs (Intel Xeon).", "rev-vdW-DF2 single point of a molecule in our DFT code, with a search for lower electronic states (4 atoms): 13 s on 8 vCPUs (AMD EPYC).", "RPBE single point of a molecule in our DFT code, with a search for lower electronic states (4 atoms): 8 s on 8 vCPUs (AMD EPYC).", "HSE06-D3(BJ) single point of a molecule in our DFT code, with a search for lower electronic states (4 atoms): 15 s on 8 vCPUs (AMD EPYC).", "ωB97M-V single point of a molecule in our DFT code, with a search for lower electronic states (4 atoms): 29 s on 8 vCPUs (AMD EPYC).", "rev-vdW-DF2 single point in our DFT code, with a search for lower electronic states (72 atoms): 115 s on 16 vCPUs (Intel Xeon).", "RPBE single point in our DFT code, with a search for lower electronic states (72 atoms): 56 s on 16 vCPUs (AMD EPYC).", "HSE06-D3(BJ) single point in our DFT code, with a search for lower electronic states (72 atoms): 862 s on 16 vCPUs (Intel Xeon).", "ωB97M-V single point in our DFT code, with a search for lower electronic states (72 atoms): 2,926 s on 16 vCPUs (AMD EPYC).", "rev-vdW-DF2 single points on 3 structures in our DFT code, with a search for lower electronic states (76 atoms): 338 s on 16 vCPUs (Intel Xeon).", "RPBE single points on 3 structures in our DFT code, with a search for lower electronic states (76 atoms): 476 s on 16 vCPUs (Intel Xeon).", "HSE06-D3(BJ) single points on 3 structures in our DFT code, with a search for lower electronic states (76 atoms): 71 s on one H100.", "ωB97M-V single points on 3 structures in our DFT code, with a search for lower electronic states (76 atoms): 175 s on one H100.", "r²SCAN+rVV10 force constants by finite differences in our DFT code, 4 runs (72 to 76 atoms): 771 to 1,647 s each on 16 vCPUs (AMD EPYC, Intel Xeon).", "r²SCAN+rVV10 force constants by finite differences in our DFT code (4 atoms): 50 s on 8 vCPUs (AMD EPYC)."]}